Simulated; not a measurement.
{"formula": "Zr2VNi4As4", "space_group": "Pm", "property": "plasma frequency and Fermi velocity", "method": {"name": "r²SCAN", "program": "The DFT code and BoltzTraP2 26.3.1", "known_error": "In our tests on 28 metals, its plasma frequencies missed the measured ones by 13% in the median and were mostly too high, most of all in the magnets Fe and FeSn, at 1.7 and 2.6 times the measured."}, "notes": ["BoltzTraP2 interpolated the bands from 900 irreducible k-points. The sums over the Fermi surface are at 300 K, without spin–orbit coupling. The plasma frequency is Drude's, unscreened. All electrons are taken to have one mean free path λ, which isn't calculated. Correlations that make electrons heavier are left out.", "These are the figures of the magnetic order that is given, and can change much with that order.", "The remaining notes are on the crystal's structure and ground state.", "r²SCAN can give a metal moments that are too large, or that the real one lacks, and can choose the wrong order."], "caution": "The crystal's structure or ground state is in some doubt; see the notes after the results.", "values": {"plasma_frequency_eV": 1.46, "rms_fermi_velocity_1e5_m_per_s": 1.89, "resistivity_times_mean_free_path_1e-16_ohm_m2": 45.9, "lowest_plasma_frequency_eV": 1.11, "highest_plasma_frequency_eV": 1.73, "resistivity_times_mean_free_path_along_best_axis_1e-16_ohm_m2": 35.6, "resistivity_times_mean_free_path_along_worst_axis_1e-16_ohm_m2": 78.5, "spin_polarisation_of_current_percent": 40}, "structure": {"cell": {"a": 6.216, "b": 3.788, "c": 7.158, "beta": 90.2}, "sites": [["Zr", "1a", 0, 0, 0], ["Zr", "1b", 0.0624, 0.5, 0.6184], ["V", "1a", 0.5107, 0, 0.1277], ["Ni", "1a", 0.386, 0, 0.7461], ["Ni", "1a", 0.9035, 0, 0.3678], ["Ni", "1b", 0.1682, 0.5, 0.2499], ["Ni", "1b", 0.6811, 0.5, 0.8721], ["As", "1a", 0.3018, 0, 0.4202], ["As", "1a", 0.7533, 0, 0.6771], ["As", "1b", 0.3094, 0.5, 0.939], ["As", "1b", 0.7665, 0.5, 0.2081]], "relaxed_in": "r²SCAN", "starting_structure": "a calculated one from the Open Quantum Materials Database"}, "ground_state": {"method": "r²SCAN", "program": "dft", "energy_above_hull_meV_per_atom": 34, "magnetic_order": "ferromagnetic", "kind_of_order_is_decided_in_this_method": false}, "notes_on_the_results": {"notes": ["The plasma frequency is 1.73 eV along b, 1.48 at 4° from [10−1] and 1.11 at 12° from [101], with a root mean square of 1.46.", "The resistivity times λ is 35.6 × 10⁻¹⁶ Ω m² along b, 40.8 along [10−1] and 78.5 at 8° from [101], with a harmonic mean of 45.9.", "The mean plasma frequency is 1.23 eV for the majority spin and 0.80 eV for the minority spin, which add in squares. In these sums the two spins have 0.29 and 0.07 states per eV and atom, with root-mean-square velocities of 1.76 and 2.39 × 10⁵ m/s. With one relaxation time, the current's spin polarisation is 40%, in favour of the majority spin.", "The remaining notes are on the crystal's structure and ground state.", "The magnetic order is undecided, since the lowest states are too close to rank with confidence."]}, "run_times": {"this_property": ["r²SCAN single point with band energies, 6 runs (11 atoms, 512 k-points, spin-polarised): from 56 s (bands at 130 k-points) to 2.6 min (bands at 450 k-points) on 16 vCPUs, summing to 9.4 min.", "BoltzTraP2, band interpolation and Boltzmann transport, 3 runs (11 atoms, 11 bands): from 4 s (130 irreducible k-points) to 6 s (900 irreducible k-points) on 4 vCPUs (AMD EPYC), summing to 14 s.", "Together these used 2.5 vCPU-hours."]}}